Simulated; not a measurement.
{"formula": "YF3", "space_group": "Pnma", "property": "point defect", "of": {"defect": "interstitial Y"}, "method": {"name": "HSE06 supercell at one k-point, with the atoms relaxed from where r²SCAN left them after a search in PBEsol, and corrected for its size, with r²SCAN's changes of energy in a larger supercell of 192 atoms", "program": "VASP 6.6.1, with our DFT code for the band gap and the permittivities, and pydefect 0.10.1 for the correction", "known_error": "This sort of defect wasn't checked systematically, but donors' levels deeper than 0.1 eV were 0.3 eV from measured ones on average, and anion vacancies' 0.5 eV; those tests had no larger supercell and no relaxation in the hybrid."}, "notes": ["Charges from +3 to −3 were calculated, in a supercell of 96 atoms whose images lie 10.3 Å apart. There, at one mean-value k-point, away from Γ, VASP relaxed 38 defect structures with PBEsol, and then, with r²SCAN, the best at each charge that the defect held. A relaxation stops, often at its first step in the second functional, once it is predicted to gain under 4 meV more in the first or 8 meV in the second, and that gain is counted. One that runs out of steps may have up to 50 meV left. The size correction (after Kumagai and Oba) uses a static permittivity of 9.2 to 14.1 by axis.", "Each charge's spin was chosen in PBEsol, at a k-point that splits degenerate levels, so a higher one may be the true one. Only its likeliest places were calculated, so a lower one may have been missed. Only the nearest neighbours are listed, so longer bonds may be left out.", "The remaining notes are on the crystal's structure and ground state.", "The gap of a halide in r²SCAN is typically 25 to 35% too narrow, by our tests."], "values": {"host_band_gap_eV": 10.25, "stable_charges": [3, 2, 1, 0, -1, -2, -3], "transition_levels": [{"charges": "+3/+2", "above_valence_band_eV": 7.01, "below_conduction_band_eV": 3.24}, {"charges": "+2/+1", "above_valence_band_eV": 7.74, "below_conduction_band_eV": 2.5}, {"charges": "+1/0", "above_valence_band_eV": 8.25, "below_conduction_band_eV": 2.0}, {"charges": "0/-1", "above_valence_band_eV": 9.46, "below_conduction_band_eV": 0.78}, {"charges": "-1/-2", "above_valence_band_eV": 9.49, "below_conduction_band_eV": 0.75}, {"charges": "-2/-3", "above_valence_band_eV": 9.91, "below_conduction_band_eV": 0.33}], "capture_of_a_carrier": {"charge_before": 2, "captures": "hole", "zero_phonon_line_eV": 7.01, "relaxation_energy_eV": 1.87, "mean_phonon_energy_meV": 42, "huang_rhys_factor": 44.2, "classical_barrier_to_nonradiative_capture_eV": 3.53, "emission_peak_if_radiative_eV": 5.14, "emission_width_at_300_K_eV": 0.81}}, "structure": {"cell": {"a": 6.378, "b": 6.862, "c": 4.375}, "sites": [["Y", "4c", 0.1311, 0.25, 0.0621], ["F", "4c", 0.4775, 0.25, 0.912], ["F", "8d", 0.1653, 0.5632, 0.8798]], "relaxed_in": "r²SCAN", "starting_structure": "a measured one from the Crystallography Open Database"}, "ground_state": {"method": "r²SCAN", "program": "our DFT code", "energy_above_hull_meV_per_atom": 0, "magnetic_order": "none"}, "notes_on_the_results": {"notes": ["VASP then relaxed the perfect cell and seven of the defect's structures in HSE06, on the same lattice. The perfect cell's atoms moved by up to 0.02 Å, which gained 0.03 eV, and the defect's structures were given the same moves beforehand. The valence-band top is the perfect cell's highest level, moved by r²SCAN's step from its k-point to the true top. The gap of 10.25 eV is HSE06's by our DFT code on r²SCAN's structure, less the 0.01 eV by which relaxing narrowed it at the cell's k-point.", "With r²SCAN, VASP also relaxed the states that are stable or nearly so in a larger supercell, of 192 atoms whose images lie 13.7 Å apart, and corrected them likewise. That changed their energies by −0.03 eV at +3, −0.01 eV at +2, −0.04 eV at +1, −0.13 eV at 0, −0.05 eV at −1, −0.06 eV at −2 and −0.05 eV at −3. HSE06 wasn't run in that cell, and its energies at those charges are given the same changes.", "As the Fermi level rises through the gap, the defect's charge goes from +3 to +2, then +1, then 0, then −1, then −2, then −3. (+3/+2) lies 7.01 eV above the valence-band top and 3.24 eV below the conduction-band bottom. (+2/+1) lies 7.74 eV above the valence-band top and 2.50 eV below the conduction-band bottom. (+1/0) lies 8.25 eV above the valence-band top and 2.00 eV below the conduction-band bottom. (0/−1) lies 9.46 eV above the valence-band top and 0.78 eV below the conduction-band bottom. (−1/−2) lies 9.49 eV above the valence-band top and 0.75 eV below the conduction-band bottom. (−2/−3) lies 9.91 eV above the valence-band top and 0.33 eV below the conduction-band bottom.", "Counting from the valence-band top, the study from r²SCAN's energies, in HSE06's gap of 10.26 eV on r²SCAN's structure, has (+3/+2) at 6.78 eV; (+2/+1) at 7.61 eV; (+1/0) at 8.25 eV; (0/−1) at 9.15 eV; (−1/−2) at 9.45 eV; (−2/−3) at 9.89 eV.", "At a charge of +3, it has 8 F at 2.09 to 2.47 Å, and one Y atom has moved 1.1 Å away from it. At a charge of +2, with one unpaired electron and 93% of the atoms' spin on two Y, it has 7 F at 2.12 to 2.43 Å, and one Y atom has moved 0.8 Å away from it. At a charge of +1, it has 6 F at 2.13 to 2.32 Å. At a charge of 0, with one unpaired electron and 93% of the atoms' spin on four Y, it has 6 F at 2.18 to 2.34 Å, and one F atom has moved 0.8 Å away from it. At a charge of −1, it has 6 F at 2.27 to 2.37 Å, and 2 F atoms have moved 0.8 Å away from it.", "The defect's own relaxation in HSE06 gained 0.04 eV at +3, 0.04 eV at +2, 0.03 eV at +1, 0.23 eV at 0, 0.03 eV at −1, 0.04 eV at −2 and 0.08 eV at −3.", "At a charge of +2 the defect can capture a hole from the valence-band top, which frees 7.01 eV. The atoms then move, by 7.1 amu^½ Å in mass-weighted distance, and give 1.87 eV to phonons, so the emission peaks at 5.14 eV. Of that relaxation, 0.64 eV is the correction for the cell's size, mostly for the ions' polarisation beyond it. The motion and its forces are only those within the cell. By the forces that set off that motion, the phonons' mean energy is 42 meV, and so the Huang–Rhys factor is 44. That makes the band 0.66 eV wide at half its height in the cold, and 0.81 eV at 300 K. The two states' parabolas cross 3.5 eV up, which is the classical barrier to capture without light. Any error in HSE06's gap passes into these energies. Stiff modes rule the phonons' mean energy, so the Huang–Rhys factor is a lower bound. In our one test, HSE06 put the emission of C in GaN 0.6 eV too low.", "The charge −1 is stable by only 0.01 eV, which is within this method's error, so it may not be stable at all. In the study in r²SCAN, the last electron at a charge of −1, −2 and −3 is bound hardly more deeply, if at all, than one that traps itself in the perfect crystal, which gains 1.32 eV with its self-interaction avoided. So it may belong or pass to the host, and those charges may not be stable. HSE06 often makes so wide a gap too narrow, by a few tenths of an eV or, in the widest, by over 2 eV, so levels may lie further from one edge or both than is given, and one just inside the true gap may be missed."]}, "run_times": {"this_property": ["Our DFT code, r²SCAN single point (16 atoms, 48 k-points): 14 s on 4 vCPUs (Intel Xeon).", "Our DFT code, HSE06 single point with band energies (16 atoms, 45 k-points, bands at 8 k-points): 62 s on 16 vCPUs (AMD EPYC).", "Our DFT code, r²SCAN single point with band energies (16 atoms, 108 k-points, bands at 4 k-points): 7 s on 4 vCPUs (AMD EPYC).", "Our DFT code, r²SCAN DFPT Γ-point phonons, permittivity and Born charges with their ground state (16 atoms, 48 k-points, further k-points of its own for the field's response): 24 s on 16 vCPUs (AMD EPYC).", "pydefect, finite-size charge corrections, 56 runs: 2 to 3 s each on 4 vCPUs (AMD EPYC), summing to 2.1 min.", "Its runs, timed or not, include those on the perfect crystal, and the semilocal search for the defect's structures."]}}